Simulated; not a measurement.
{"formula": "CdZn4S5", "space_group": "P3m1", "property": "self-trapping of a carrier as a small polaron", "of": {"carrier": "electron"}, "method": {"name": "r²SCAN supercell at one k-point, searched from several distortions in PBEsol, with the carrier's self-interaction avoided by taking its energy from an orbital of the distorted, neutral cell and its forces from a run with a twentieth of it", "program": "VASP 6.6.1, with our DFT code for the permittivities", "known_error": "In 34 cases in oxides and halides, of which only three were free holes, it agreed with measurement on whether a carrier traps itself."}, "notes": ["Only a few of the crystal's bonds and sites were distorted, so a trap elsewhere isn't ruled out.", "The remaining notes are on the crystal's structure and ground state.", "The gap in r²SCAN is typically 20 to 30% too narrow, by our tests."], "values": {"trapping_energy_eV": 0.0}, "structure": {"cell": {"a": 3.864, "c": 31.972}, "sites": [["Cd", "1a", 0, 0, 0], ["Cd", "1a", 0, 0, 0.2094], ["Zn", "1a", 0, 0, 0.4092], ["Zn", "1a", 0, 0, 0.6029], ["Zn", "1a", 0, 0, 0.7966], ["Zn", "1b", "1/3", "2/3", 0.1027], ["Zn", "1b", "1/3", "2/3", 0.3123], ["Zn", "1b", "1/3", "2/3", 0.506], ["Zn", "1b", "1/3", "2/3", 0.6998], ["Zn", "1b", "1/3", "2/3", 0.8932], ["S", "1a", 0, 0, 0.0791], ["S", "1a", 0, 0, 0.2885], ["S", "1a", 0, 0, 0.4822], ["S", "1a", 0, 0, 0.676], ["S", "1a", 0, 0, 0.8697], ["S", "1b", "1/3", "2/3", 0.1754], ["S", "1b", "1/3", "2/3", 0.3854], ["S", "1b", "1/3", "2/3", 0.5791], ["S", "1b", "1/3", "2/3", 0.7728], ["S", "1b", "1/3", "2/3", 0.9659]], "relaxed_in": "r²SCAN", "starting_structure": "a calculated one from the Materials Project"}, "ground_state": {"method": "r²SCAN", "program": "our DFT code", "energy_above_hull_meV_per_atom": 23, "magnetic_order": "none"}, "notes_on_the_results": {"notes": ["The supercell has 180 atoms, and its images lie 11.6 Å apart. In that cell, at one mean-value k-point, away from Γ, VASP relaxed five starting distortions with PBEsol, in which none bound the electron, and then the likeliest of them with r²SCAN. In r²SCAN, at that k-point, the undistorted cell's lowest empty orbital is 54% on S, 29% on Zn and 17% on Cd, counting only what lies within spheres about the atoms, which would miss much of it if it is s-like.", "No self-trapped electron was found. From the likeliest starting structure it spread too far to count as localised in both functionals, even when the forces that it exerts on the atoms were artificially increased. So the trapping energy is given as 0. A large polaron, wider than the cell, isn't ruled out.", "A starting distortion around a single atom was calculated for Zn and Cd, and for no other element. A lower state may have been missed, since the starting structures covered two of the eight sites of Zn."]}, "run_times": {"this_property": ["Our DFT code, r²SCAN single point (20 atoms, 36 k-points): 11 s on 4 vCPUs (Intel Xeon 6975P-C).", "Our DFT code, r²SCAN DFPT Γ-point phonons, permittivity and Born charges with their ground state (20 atoms, 49 k-points, further k-points of its own for the field's response): 2.2 min on 16 vCPUs (AMD EPYC).", "pydefect, finite-size charge corrections: 8 s on 4 vCPUs (AMD EPYC)."]}}